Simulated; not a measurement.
{"formula": "C13H9BCl3N", "space_group": "P-1", "property": "band gap under pressure", "method": {"name": "r²SCAN+rVV10, from cells of slightly less and more volume with the shape and atoms relaxed, at 0 K", "program": "dft", "known_error": "In our tests of r²SCAN on nine mostly stiff crystals without moments, the gap's dE/d ln V was on average 1.0 eV from the measured one and its dE/dP 7 meV per GPa, though a soft crystal's error per GPa can be many times that."}, "notes": ["Its molecules, chains or layers are only weakly bound to one another, so the modulus, and any slope per GPa, is rough."], "caution": "The crystal's structure or ground state is in some doubt; see the notes after the results.", "values": {"gap_slope_with_pressure_meV_per_GPa": -131, "gap_slope_with_log_volume_eV": 1.61, "least_direct_gap_slope_with_log_volume_eV": 1.61, "hydrostatic_bulk_modulus_GPa": 12.4}, "structure": {"cell": {"a": 8.734, "b": 9.222, "c": 9.374, "alpha": 84.09, "beta": 63.9, "gamma": 62.96}, "sites": [["C", "2i", 0.0055, 0.1962, 0.003], ["C", "2i", 0.0063, 0.2488, 0.3883], ["C", "2i", 0.0344, 0.8097, 0.8364], ["C", "2i", 0.0674, 0.234, 0.2217], ["C", "2i", 0.1276, 0.2595, 0.9042], ["C", "2i", 0.1358, 0.792, 0.5113], ["C", "2i", 0.1537, 0.2838, 0.7447], ["C", "2i", 0.1774, 0.8541, 0.7298], ["C", "2i", 0.2249, 0.8487, 0.5701], ["C", "2i", 0.2257, 0.3035, 0.9666], ["C", "2i", 0.2624, 0.3583, 0.6534], ["C", "2i", 0.3284, 0.388, 0.8727], ["C", "2i", 0.3437, 0.4153, 0.7213], ["H", "2i", 0.0657, 0.2984, 0.4376], ["H", "2i", 0.0682, 0.8403, 0.0425], ["H", "2i", 0.0822, 0.2441, 0.6996], ["H", "2i", 0.1835, 0.7773, 0.3831], ["H", "2i", 0.2519, 0.887, 0.7774], ["H", "2i", 0.2829, 0.3774, 0.5317], ["H", "2i", 0.3345, 0.8817, 0.4881], ["H", "2i", 0.3893, 0.437, 0.921], ["H", "2i", 0.4189, 0.4848, 0.6536], ["B", "2i", 0.382, 0.2463, 0.1554], ["N", "2i", 0.2143, 0.2673, 0.1162], ["Cl", "2i", 0.3256, 0.4509, 0.2348], ["Cl", "2i", 0.3829, 0.842, 0.0277], ["Cl", "2i", 0.4195, 0.096, 0.2997]], "relaxed_in": "r²SCAN+rVV10", "starting_structure": "a measured one from the Crystallography Open Database"}, "ground_state": {"method": "r²SCAN+rVV10", "program": "dft", "energy_above_hull_meV_per_atom": 174, "band_gap_eV": 1.93, "magnetic_order": "none"}, "notes_on_the_results": {"notes": ["With 2% less and more volume (steps of 0.02 in ln V), and the shape and atoms relaxed, the pressure changes by +0.27 and −0.22 GPa, which is a bulk modulus of 12.4 GPa. Each 1% of volume changes a by 0.19%, b by 0.48% and c by 0.32%, and the angles too.", "The r²SCAN+rVV10 gap changes by −32 meV when squeezed and by +32 meV when stretched, so dE/d ln V is 1.61 eV and dE/dP is −130.6 meV per GPa.", "The gap stays direct, so the least direct gap has nearly the same slope.", "The remaining notes are on the crystal's structure and ground state.", "In our tests on crystals of molecules, so narrow a gap in r²SCAN+rVV10 was typically 25 to 40% narrower than HSE06's, which may itself be too narrow."]}, "run_times": {"this_property": ["r²SCAN+rVV10 relaxation in a fixed cell, 11 runs (54 atoms, 80 k-points): from 37 s (2 steps) to 2.7 min (8 steps) on 16 vCPUs (Intel Xeon), summing to 18 min.", "r²SCAN+rVV10 single point with band energies, 3 runs (54 atoms, 3×3×3 k-mesh): from 24 s to 32 s (both of those: bands at 64 k-points) on 16 vCPUs (Intel Xeon), summing to 81 s.", "Together these used 5.1 vCPU-hours."]}}